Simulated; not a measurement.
{"formula": "LiTl3U2Se6", "space_group": "C2/m", "property": "band gap", "method": {"name": "HSE06, without phonons or spin–orbit coupling", "program": "dft", "known_error": "We have no test on such magnets, and in our tests on four magnetic dioxides of actinides HSE06 missed the measured gap by 0.3 eV on average."}, "notes": ["The least direct gap is taken within one spin.", "Spin–orbit coupling, which is left out, may narrow this gap.", "In our tests on 202 insulators with thallium, it took 0.15 eV off the gap in the median, and up to 1.0.", "HSE06's band edges were sought on its k-mesh, at points where the ground state's bands lie at or near their edges, and where its own levels pointed to a narrower gap. So a place that symmetry doesn't fix is usually taken from those bands, and is only rough.", "HSE06 with spin–orbit coupling isn't set up here for magnets.", "Coordinates of k are in the reciprocal axes of the conventional cell.", "The remaining notes are on the crystal's structure and ground state.", "A partly filled 5f shell has several states in r²SCAN, and a calculation can end in one that is up to 0.1 eV per atom above the lowest, with another gap and another ranking of the magnetic orders.", "The ground state's moments on uranium are the spins alone, without the orbital moments that spin–orbit coupling brings. The real moments on uranium, and their order, may be quite different, or they may vanish.", "r²SCAN puts the filled 5f levels of uranium too high and the empty ones too low, which can close a gap, and then makes its magnetic order unreliable.", "r²SCAN+rVV10 can give a metal moments that are too large, or that the real one lacks, and can choose the wrong order."], "caution": "Some of these results are doubtful; see the notes after them.", "values": {"band_gap_eV": 1.71, "gap_type": "between opposite spins", "valence_top_at": "zone-boundary point k = (0, 0, 0.5)", "conduction_bottom_at": "near k = (0.25, 0.25, −0.25)", "least_direct_gap_eV": 1.87, "least_direct_gap_at": "zone-boundary point k = (0, 0, 0.5)", "band_gap_with_spin_orbit_eV": null}, "structure": {"cell": {"a": 7.159, "b": 12.404, "c": 8.02, "beta": 107.02}, "sites": [["Li", "2a", 0, 0, 0], ["Tl", "2d", 0, 0.5, 0.5], ["Tl", "4h", 0, 0.1614, 0.5], ["U", "4g", 0, 0.3331, 0], ["Se", "4i", 0.2747, 0, 0.8007], ["Se", "8j", 0.2415, 0.1731, 0.2085]], "relaxed_in": "r²SCAN+rVV10", "starting_structure": "a calculated one from the Alexandria database"}, "ground_state": {"method": "r²SCAN+rVV10", "program": "dft", "energy_above_hull_meV_per_atom": 0, "band_gap_eV": 0.0, "band_gap_with_spin_orbit_eV": 0.0, "magnetic_order": "ferromagnetic"}, "notes_on_the_results": {"notes": ["The valence top is in the minority spin, and the conduction bottom in the other.", "HSE06's state is the lower of two that were found with the d or f orbitals filled differently, by 48 meV per atom.", "The structure was relaxed as a metal's, since r²SCAN+rVV10 leaves it no gap.", "The remaining notes are on the crystal's structure and ground state.", "The gap depends on the magnetic order: on the k-points of the final runs in r²SCAN+rVV10, an order with opposed spins at +14.9 meV per U has a gap of about 0.4 eV, where the given order has none.", "The ground state's bands, in r²SCAN+rVV10, touch or overlap only slightly, and that functional can close a real gap."]}, "run_times": {"this_property": ["HSE06 single point with band energies (12 atoms, 48 k-points, bands at 7 k-points, spin-polarised): 11 min on 16 vCPUs (AMD EPYC).", "HSE06 single point with band energies (12 atoms, 48 k-points, bands at 7 k-points, spin-polarised): 68 min on 32 vCPUs (Intel Xeon).", "PBEsol+U single point, 2 runs (12 atoms, 8 k-points, spin-polarised): 24 s to 3.8 min each on 4 vCPUs (Intel Xeon).", "PBEsol+U search for the lowest filling of the orbitals (12 atoms, 8 k-points, spin-polarised, light settings): 13 min on 4 vCPUs (Intel Xeon).", "Together these used 40 vCPU-hours."]}}